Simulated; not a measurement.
{"formula": "SrP2O6", "space_group": "P2_1/c", "property": "surface energy and band edges", "of": {"face": "(0 1 0)", "termination": "O, with PO at 1.18 Å, O at 1.63 Å, O at 2.53 Å and P at 2.98 Å beneath it as cut"}, "method": {"name": "r²SCAN on a slab, with HSE06 for the band edges that are marked so", "program": "dft", "known_error": "In our tests on ten faces, ionisation energies were on average 0.4 eV off in HSE06 and 0.8 in r²SCAN, and up to 1.1 and 1.7 too low (MgO), and seven faces' affinities 0.3 and 0.4 eV off on average, and up to 0.9 and 1.2; the surface energy is untested."}, "notes": ["The band edges are the crystal's own, and leave out the face's states in the gap.", "The cut isn't flat, but goes round some atoms.", "The cut breaks 8.5 Sr–O (2.44 to 2.54 Å) bonds per nm², for the two new faces together.", "The slab is bare and stoichiometric. A learned potential (PET-OMat) chose its cut and starting positions, from which r²SCAN relaxed it, with its middle held. A reconstruction may have been missed.", "The remaining notes are on the crystal's structure and ground state.", "The gap in r²SCAN is typically 20 to 30% too narrow, by our tests."], "caution": "Some of these results are doubtful; see the notes after them.", "values": {"surface_energy_J_per_m2": 0.65, "ionisation_energy_eV": 10.33, "electron_affinity_eV": 4.02, "ionisation_energy_hse06_eV": 11.22, "electron_affinity_hse06_eV": 3.74, "gap_at_face_eV": 4.59, "filled_surface_states_above_valence_top_eV": 1.72, "tensile_surface_stress_averaged_over_directions_N_per_m": 0.1, "outer_atoms_move_out_from_slab_middle_A": {"O": -0.16}}, "structure": {"cell": {"a": 4.505, "b": 10.923, "c": 10.41, "beta": 91.67}, "sites": [["Sr", "4e", 0.0294, 0.1926, 0.0138], ["P", "4e", 0.0698, 0.5125, 0.7834], ["P", "4e", 0.4358, 0.6519, 0.2071], ["O", "4e", 0.0175, 0.121, 0.6431], ["O", "4e", 0.0411, 0.5141, 0.6398], ["O", "4e", 0.1012, 0.6109, 0.1693], ["O", "4e", 0.395, 0.0279, 0.3306], ["O", "4e", 0.4695, 0.6732, 0.348], ["O", "4e", 0.4985, 0.2485, 0.8858]], "relaxed_in": "r²SCAN", "starting_structure": "a calculated one from the Materials Project", "slab": {"atoms": 72, "thickness_A": 21.8, "surface_cell": {"a": 4.5, "b": 10.41, "gamma": 91.7}}}, "ground_state": {"method": "r²SCAN", "program": "dft", "energy_above_hull_meV_per_atom": 7, "magnetic_order": "none"}, "notes_on_the_results": {"notes": ["The gap is wider than any in our tests, so the band edges may be off by more than in those.", "The remaining notes are on the crystal's structure and ground state.", "The crystal lies 7 meV per atom above another structure of this formula, a measured one (COD 8104077) in space group P2_1/c too but with its atoms arranged differently."]}, "run_times": {"this_property": ["The learned potential PET-OMat, first guess at the structure, which DFT may not use (36 atoms): 14 s on 4 vCPUs (AMD EPYC).", "The learned potential PET-OMat, screening and relaxations of candidate slabs, 4 runs: from 2.2 min (at most 128 atoms, 1 face) to 18 min (at most 128 atoms, 13 faces) on 16 vCPUs, summing to 30 min.", "r²SCAN relaxation in a fixed cell, 8 runs (8 k-points, cell with vacuum): from 22 s (36 atoms, 7 steps) to 1.9 min (108 atoms, 12 steps) on 16 vCPUs (AMD EPYC), summing to 7.3 min.", "r²SCAN single point, 15 runs: from 8 s (36 atoms, 30 k-points) to 53 s (108 atoms, 10 k-points, cell with vacuum) on 16 vCPUs (AMD EPYC), summing to 4.9 min.", "r²SCAN single point with band energies, 4 runs (10 k-points, bands at 22 k-points, cell with vacuum): from 45 s (72 atoms) to 1.9 min (108 atoms) on 16 vCPUs (AMD EPYC), summing to 5.5 min.", "r²SCAN single point with band energies (36 atoms, 12 k-points, bands at 1 k-point): 17 s on 4 vCPUs (AMD EPYC).", "HSE06 single point, 5 runs: from 22 s (36 atoms, 12 k-points) to 85 s (72 atoms, 3 k-points, cell with vacuum) on 16 vCPUs (AMD EPYC), summing to 4.1 min.", "Together these used 14 vCPU-hours.", "These runs were for 4 cuts of its faces together."]}}